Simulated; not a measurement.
{"formula": "SrTaF7", "space_group": "P2_1/m", "property": "point defect", "of": {"defect": "interstitial F"}, "method": {"name": "r²SCAN supercell at one k-point, searched from several starting structures in PBEsol, relaxed in VASP, given its energies by single points in our DFT code, corrected for its size, and set against HSE06's band edges", "program": "VASP 6.6.1 for the supercells' structures, with our DFT code for their energies, our DFT code for the band edges and the permittivity, and pydefect 0.10.1 for the correction", "known_error": "This sort of defect wasn't checked systematically, but donors' levels deeper than 0.1 eV were 0.4 eV from measured ones on average, and anion vacancies' 0.6 eV, and localised holes were up to 0.8 eV too deep; formation energies were 0.5 eV off for Schottky and Frenkel pairs, nearly all in halides, and a like calculation of neutral oxygen vacancies was 0.8 eV off. All those tests but the oxygen vacancies' had VASP's energies for the supercells, and not our DFT code's. The cells weren't relaxed again in our DFT code, which would usually change the energies only slightly. A capture's relaxation and emission peak are more sensitive to that."}, "notes": ["Charges from +1 to −1 were calculated, in a supercell of 72 atoms whose images lie 9.9 Å apart. There, at one mean-value k-point, away from Γ, VASP relaxed nine defect structures with PBEsol, and then, with r²SCAN, the best at each charge that the defect held. A relaxation stops, often at its first step in the second functional, once it is predicted to gain under 4 meV more in the first or 8 meV in the second, and that gain is counted. One that runs out of steps may have up to 50 meV left. The size correction (after Kumagai and Oba) uses a static permittivity of 7.7 to 8.6 by axis.", "The remaining notes are on the crystal's structure and ground state.", "The gap of a halide in r²SCAN is typically 25 to 35% too narrow, by our tests."], "caution": "Some of these results are doubtful; see the notes after them.", "values": {"host_band_gap_eV": 7.85, "stable_charges": [1, 0, -1], "transition_levels": [{"charges": "+1/0", "above_valence_band_eV": null, "below_conduction_band_eV": null}, {"charges": "0/-1", "above_valence_band_eV": 3.15, "below_conduction_band_eV": 4.7, "kind": "hole localised at the defect"}], "formation_energy_with_fermi_level_at_valence_band_top_eV": {"+1": 1.05, "0": 1.05, "-1": 4.2}, "formation_energy_with_fermi_level_in_mid_gap_eV": 0.27, "growth_for_these_energies": {"favours_the_defect": "most", "chemical_potentials_from_elements_at_0_K_eV": {"F": -1.09}, "in_equilibrium_with": ["F₂ gas at 1000 K and 1 bar"]}, "opposite_growth": {"chemical_potentials_from_elements_at_0_K_eV": {"F": -4.35}, "in_equilibrium_with": ["elemental Ta", "solid SrF₂ from the Materials Project"], "adds_to_formation_energy_eV": 3.26}, "unpaired_electrons": {"+1": 0, "0": 1, "-1": 0}, "capture_of_a_carrier": {"charge_before": 0, "captures": "electron", "zero_phonon_line_eV": 4.7, "relaxation_energy_eV": 2.55, "mean_phonon_energy_meV": 50, "huang_rhys_factor": 51.4, "classical_barrier_to_nonradiative_capture_eV": 0.45, "emission_peak_if_radiative_eV": 2.15, "emission_width_at_300_K_eV": 0.97}}, "structure": {"cell": {"a": 4.875, "b": 7.218, "c": 6.718, "beta": 94.29}, "sites": [["Sr", "2e", 0.031, 0.25, 0.3169], ["Ta", "2e", 0.4644, 0.25, 0.7817], ["F", "2e", 0.1671, 0.25, 0.9542], ["F", "2e", 0.5837, 0.25, 0.5053], ["F", "2e", 0.649, 0.25, 0.0514], ["F", "4f", 0.1923, 0.0758, 0.6412], ["F", "4f", 0.3239, 0.5264, 0.2155]], "relaxed_in": "r²SCAN", "starting_structure": "a calculated one from the Materials Project"}, "ground_state": {"method": "r²SCAN", "program": "our DFT code", "energy_above_hull_meV_per_atom": 0, "magnetic_order": "none"}, "notes_on_the_results": {"notes": ["Aligned by the mean electrostatic potential, HSE06's valence-band top lies 1.09 eV below r²SCAN's, and its conduction-band bottom 0.49 eV above r²SCAN's, whose gap is 6.26 eV with the supercell's settings. These values leave out spin–orbit coupling, which narrows the ground state's gap by 0.04 eV. Unless it is said below, a deep level stays put while those edges move, so its depth changes by that edge's shift.", "The formation energies and levels are from single points in our DFT code with r²SCAN, at the same k-point, on the structures that VASP relaxed: the perfect cell's and the defect's at charges of +1, 0 and −1, and also as the trapped hole distorts it. The elements' energies are our DFT code's too, as the chemical potentials are. The structures, the spins, the orbitals that decide which states count and the relaxation that follows a capture are VASP's. So are r²SCAN's own gap and band edges above, and the energy by which the perfect crystal traps a carrier, which therefore compares only roughly with the energies here.", "The level (+1/0) isn't settled, since if the localised hole comes out too deep, it comes out too near the valence band. The crossing (+1/−1) doesn't depend on that, and lies 1.57 eV above the valence-band top. At the level (0/−1) the hole is localised on a single F (one with 2 Sr and 1 Ta neighbours). Its energy is taken from the orbital that it empties, in the distorted cell with that orbital filled, since r²SCAN would spread it out, and moves with the valence-band top from r²SCAN to HSE06.", "At a charge of −1, it has 1 Ta at 2.00 Å, 3 F at 2.29 to 2.42 Å and 1 Sr at 2.65 Å, and one F atom has moved 1.1 Å away from it. At a charge of +1, it has 2 F at 1.72 Å. At a charge of 0 the defect has the localised hole. 71% of its orbital is on one F, with 22% on another F nearby. The first F's bond to Ta, of 2.00 Å, lengthens by 0.30 Å, and its 2 bonds to Sr, of 2.65 to 2.93 Å, change by between −0.26 and +0.73 Å. The F moves 0.56 Å relative to those neighbours.", "From its element at 0 K, whatever else that would form, it costs 1.09 eV less.", "At a charge of 0 the defect can capture an electron from the conduction-band bottom, which frees 4.70 eV. The atoms then move, by 6.5 amu^½ Å in mass-weighted distance, and give 2.55 eV to phonons, so the emission peaks at 2.15 eV. Of that relaxation, 0.62 eV is the correction for the cell's size, mostly for the ions' polarisation beyond it. The motion and its forces are only those within the cell. By the forces that set off that motion, the phonons' mean energy is 50 meV, and so the Huang–Rhys factor is 51. That makes the band 0.84 eV wide at half its height in the cold, and 0.97 eV at 300 K. The two states' parabolas cross 0.45 eV up, which is the classical barrier to capture without light. Any error in HSE06's gap passes into these energies. Stiff modes rule the phonons' mean energy, so the Huang–Rhys factor is a lower bound. The electron is taken from its band's edge, though by this method it first traps itself in this crystal, by 1.27 eV, which would lower the zero-phonon line by as much. In our tests in GaN, this method's emission peaks were 0.15 to 0.9 eV too low.", "By this method a hole also traps itself in the perfect crystal, by 1.61 eV, so no more than the rest of its depth binds it to the defect.", "These numbers aren't settled, and are only for information. Counted from the valence-band top, the runs put the level (+1/0) at 0.00 eV.", "F₂ is taken as no richer than at 1000 K and 1 bar, and all else is at 0 K. With the Fermi level less than 3.65 eV below the conduction-band bottom its energy is below zero, so it would form until it had pushed the Fermi level back.", "The charge 0 may not be stable, since its hole moves with a band edge that may lie far beyond HSE06's. Only its likeliest places were calculated, so a lower one may have been missed. Only the nearest neighbours are listed, so longer bonds may be left out. HSE06 often makes so wide a gap too narrow, by a few tenths of an eV or, in the widest, by over 2 eV, so levels may lie further from one edge or both than is given, and one just inside the true gap may be missed. The edges' error also passes into the formation energies of charged states, and of those with a shallow or localised carrier."]}, "run_times": {"this_property": ["Our DFT code, r²SCAN single point, 6 runs: from 8 s (18 atoms, 40 k-points) to 62 s (72 atoms, 1 k-point) on 4 vCPUs, summing to 2.7 min.", "Our DFT code, HSE06 single point with band energies (18 atoms, 24 k-points, bands at 2 k-points): 48 s on 16 vCPUs (AMD EPYC).", "Our DFT code, r²SCAN single point with band energies, 2 runs (18 atoms, 72 k-points): 11 s (bands at 4 k-points) and 15 s (bands at 14 k-points) on 4 vCPUs.", "Our DFT code, r²SCAN DFPT Γ-point phonons, permittivity and Born charges with their ground state (18 atoms, 40 k-points, further k-points of its own for the field's response): 30 s on 16 vCPUs (AMD EPYC).", "pydefect, finite-size charge corrections, 17 runs: 2 to 3 s each on 4 vCPUs, summing to 40 s.", "Its runs, timed or not, include those on the perfect crystal, and any on an element, but not those behind its hull of competing phases."]}}